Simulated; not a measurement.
{"subject": "A step of wet etching: the Sn–O bond of Sn(OH)₃–OSi(OH)₃, attacked in water by F⁻, with 3 further water molecules", "context": "The cluster is a free molecule that stands for one site of a silicate of Sn, with no lattice to hold it. A metal starts with at most four neighbours here, fewer than it has in many solids, and so may react far more easily than its film. Its levels include its uptake of water, which is taken to be fast, so they aren't like for like with a nonmetal's. It can take up only the case's own few waters, which it shares with any second metal, so it may still have too few. The etchant is met in ammonium fluoride and buffered HF. Clusters and etchants are crossed systematically, so this needn't be a workable etch, and one step's rate isn't a film's etch rate.", "cluster_smiles": "O[Si](O)(O)[O:2][Sn:1]([OH])([OH])[OH]", "etchant_smiles": "[F-:3]", "numbered_atoms": "1 is the centre, 2 leaves it, and 3 or an atom like it attacks. Protons on N, O, S and halogens are free to move, so the names are of the starting forms.", "total_charge": -1, "method": {"search": "A learned potential (OrbMol-v2), with a correction for the solvent that we fitted to DFT, searched at random for the complexes, intermediates and saddles, with protons passing directly or by way of the other molecules. It kept only paths on which the named etchant breaks the named bond, though a water may bind the centre too, and which leave the cluster's other bonds whole. So an attack by another of the molecules, on another bond or on a capping group may be faster. It also left out structures with a further bridge to a metal, which can be much lower. Most of that search ran on a quicker network that we taught to copy the potential, which then refined the lowest. A second search tried more of the waters on each metal, and other ways of sharing them and their protons, at the minima and saddles of the likelier paths, and a third did so again at those that then seemed to decide the barrier. DFT converged those that seemed clearly lower, and ωB97M-V chose among them. B3LYP-D4 binds each of a metal's ligands about 10 kJ/mol more weakly than ωB97M-V. That, and its liking for H₃O⁺, were then allowed for in choosing those forms, the paths and the side wells. All structures are closed shells, so no path by way of radicals, or of the solid's own electrons and holes, was searched.", "structures_and_vibrations": "B3LYP-D4 in PySCF, in a C-PCM continuum of water with SMD's radii (but at least 2 Å for metals), then converged the lowest candidates, followed each saddle downhill to both its ends by relaxations in short steps, and gave the vibrations, by differences of its forces. Its basis is def2-SVP on H to F, and def2-TZVP on heavier atoms without the main groups' f functions, with diffuse functions on N, chalcogens and halogens. Every structure, vibration and energy here is from DFT or beyond. ", "energies": "Final energies are single points by PySCF, in the def2-TZVPD basis with density fitting, in SMD's continuum of water at 25 °C, with SMD18's radii for Br and I and at least 2 Å for each metal. Elements past Kr have def2's scalar-relativistic core potentials, and there is no other relativity, no spin–orbit coupling and no counterpoise correction. The second continuum is C-PCM, with 1.2 times the van der Waals radii (1.32 Å for H, and at least 2.4 Å for metals) and no surface tensions. The values in a vacuum are on the same structures. There most ions with two or more negative charges don't bind their last electrons, which only the basis holds in. CCSD(T) is a composite estimate of its basis limit in a vacuum, with ωB97M-V's solvation energy added: Hartree–Fock in quadruple zeta, MP2's correlation extrapolated from triple and quadruple zeta (both by PySCF), and Psi4's DLPNO-CCSD(T) less its local MP2 in triple zeta, with its normal cut-offs, but for a tight one on pairs and looser ones on triples. The bases are jun-cc-pV(n+d)Z for H, B to F and Al to Cl, cc-pwCVnZ for the d block, and aug-cc-pwCVnZ less its highest diffuse shell for the heavier p block, with core potentials from Cu on. The d block's outer cores and the heavier p block's d shells are correlated, and other cores are frozen. On 14 small reactions of ours, the local approximation was 0.014 eV (0.6% of their mean size) from canonical CCSD(T) on average, and at most 0.04 eV (3%), and bound every complex a little too weakly.", "charges_and_bond_orders": "Charges, Wiberg's bond orders (both in intrinsic atomic orbitals) and frontier levels are ωB97M-V's in SMD. Atoms are numbered by their lines in that point's own structure, and angles are in degrees.", "free_energies": "A free energy adds to each method's energy the zero-point and thermal terms of a rigid rotor and harmonic oscillator, with Grimme's free-rotor entropy for soft modes, at 1 mol/L. Each state is the lowest arrangement that was found for it, with no symmetry number or entropy of conformers, so values are for one bond. Changes of conformer and of hydrogen bonds, the moves of protons away from an intermediate's centre or within the reactants' and products' complexes, and a metal's uptake of water are all taken to be fast.", "barriers_and_rates": "The barrier is the largest rise in free energy along the path, from the separate reactants, their complex, or any intermediate that is reached before that rise's top. B3LYP-D4, with estimated thermal terms, judges which minima off the path are so reached. But where such a minimum seemed deep enough to raise the barrier, and its way in lay within about 30 kJ/mol of that top, ωB97M-V at 25 °C settles it for all methods. Every method's barrier is along the path that is lowest by ωB97M-V, which needn't be its own lowest. Rates are Eyring's, with no tunnelling or recrossing. The continuum is that of pure water at 25 °C at every temperature, which is a rough stand-in for a hot or concentrated bath, and its own entropy is counted in the energy. Bringing molecules together costs a gas's entropy here, so a barrier from the separate reactants probably grows too fast with temperature, by roughly 15 kJ/mol in 100 K, and these rates give no reliable activation energy."}, "known_errors": "These calculations missed their check against measurements, in every method. On 31 measured rates of molecules in water, ωB97M-V's barriers are 13 kJ/mol (17%) off on average, which is over a hundredfold in rate. It orders 49 of 53 clearly different pairs of molecules' rates rightly, but its differences are about as far off as the measured ones are large. Against 19 etch rates of Si, Ge and their compounds, each taken as one site's barrier, it's 27 kJ/mol (30%) off, and orders only 16 of 21 clear pairs rightly, so it doesn't predict selectivities. Its 22 activation energies are 30 kJ/mol (51%) too low on average. No molecule tested an oxidation, fluoride's attack on Si, or any bond of Si or Ge but Si–O, and nothing tested HfO₂, ZrO₂, a low-k film or any III–V compound but AlN. For metals, ωB97M-V's barriers are 15 kJ/mol (29%) too low on average for eight exchanges on dissolved Al and Ga. Against nine etch rates of metals' oxides they are 44 (54%) too low, and order only 8 of 14 clear pairs rightly. In our own tests, three new searches in place of the one, with an earlier and less thorough way of following them up, moved 102 barriers by 4 kJ/mol (6%) on average, 13 of them by over 10, and by at most 26. Converging and vibrating the structures again in a triple-zeta basis on every atom moved 21 smaller cases' barriers by 1.2 kJ/mol (1.4%) on average, and by at most 4. The forces leave out the grid's response. Adding it, on a finer grid, moved 34 structures' free energies by 0.3 kJ/mol on average (0.4% of a typical barrier), and by at most 3.", "separate_reactants": {"about": "The zero of every level is the cluster alone at 1 mol/L, and the etchant together with its waters at 1 mol/L, each in the continuum. Its metal has taken up no more water there, so the other levels include any that it then binds.", "cluster": {"centre": "Sn6", "centre's_charge": 2.06, "centre's_neighbours": [{"atoms": "Sn6–O5", "group": "O(Si), which leaves", "length_ang": 1.978, "bond_order": 0.63, "charge": -1.03, "hydrogen_bonds_accepted": 0}, {"atoms": "Sn6–O7", "group": "OH", "length_ang": 1.991, "bond_order": 0.67, "charge": -0.89, "hydrogen_bonds_accepted": 1, "angle_from_the_leaving_atom": 98}, {"atoms": "Sn6–O8", "group": "OH", "length_ang": 1.969, "bond_order": 0.74, "charge": -0.9, "hydrogen_bonds_accepted": 0, "angle_from_the_leaving_atom": 113}, {"atoms": "Sn6–O9", "group": "OH", "length_ang": 1.967, "bond_order": 0.74, "charge": -0.9, "hydrogen_bonds_accepted": 0, "angle_from_the_leaving_atom": 111}], "highest_filled_eV": -11.236, "lowest_empty_eV": -0.272}, "etchant_with_its_waters": {"molecules": "F⁻ + 3 H₂O", "highest_filled_eV": -11.043, "imaginary_modes_counted_as_real_per_cm": ["44i"]}}, "mechanism": "binding first: the metal takes a new group, beside its waters or in place of one, and the bond breaks afterwards", "lowest_path_found": [{"point": "the reactants' complex", "molecules": "SiSnH₁₀O₉ + F⁻ + H₂O", "free_energy_at_25_C_kJ_per_mol": {"ωB97M-V": -55.2, "PBE0-D3(BJ)": -47.5, "r²SCAN-D4": -68.7, "LC-ωPBE-D3(BJ)": -48.2, "ωB97M-V in C-PCM": -69.4}, "energy_without_thermal_terms_by_ωB97M-V_kJ_per_mol": -141.1, "centre": "Sn6", "centre's_charge": 1.96, "centre's_neighbours": [{"atoms": "Sn6–O5", "group": "O(Si), which leaves", "length_ang": 2.032, "bond_order": 0.53, "charge": -1.06, "hydrogen_bonds_accepted": 0}, {"atoms": "Sn6–O7", "group": "OH", "length_ang": 2.029, "bond_order": 0.59, "charge": -0.97, "hydrogen_bonds_accepted": 0, "angle_from_the_leaving_atom": 95}, {"atoms": "Sn6–O8", "group": "OH", "length_ang": 2.03, "bond_order": 0.6, "charge": -0.96, "hydrogen_bonds_accepted": 0, "angle_from_the_leaving_atom": 165}, {"atoms": "Sn6–O9", "group": "OH₂", "length_ang": 2.217, "bond_order": 0.33, "charge": -0.74, "hydrogen_bonds_accepted": 0, "angle_from_the_leaving_atom": 87}, {"atoms": "Sn6–O12", "group": "OH", "length_ang": 2.058, "bond_order": 0.53, "charge": -0.92, "hydrogen_bonds_accepted": 1, "angle_from_the_leaving_atom": 92}, {"atoms": "Sn6–O13", "group": "OH₂", "length_ang": 2.228, "bond_order": 0.32, "charge": -0.73, "hydrogen_bonds_accepted": 0, "angle_from_the_leaving_atom": 82}]}, {"point": "saddle 1", "what": "Between the two ends of its descents, Sn6–F10 forms.", "unstable_mode_per_cm": "94i", "that_mode_mostly_changes": ["Sn6–F10"], "free_energy_at_25_C_kJ_per_mol": {"ωB97M-V": -12.4, "PBE0-D3(BJ)": -8.5, "r²SCAN-D4": -25.2, "LC-ωPBE-D3(BJ)": -5.1, "ωB97M-V in C-PCM": -28.0}, "energy_without_thermal_terms_by_ωB97M-V_kJ_per_mol": -101.5, "centre": "Sn6", "centre's_charge": 1.97, "centre's_neighbours": [{"atoms": "Sn6–O5", "group": "O(Si), which leaves", "length_ang": 1.987, "bond_order": 0.6, "charge": -1.04, "hydrogen_bonds_accepted": 0}, {"atoms": "Sn6–O7", "group": "OH", "length_ang": 1.997, "bond_order": 0.67, "charge": -0.95, "hydrogen_bonds_accepted": 0, "angle_from_the_leaving_atom": 138}, {"atoms": "Sn6–O8", "group": "OH", "length_ang": 2.042, "bond_order": 0.57, "charge": -0.9, "hydrogen_bonds_accepted": 1, "angle_from_the_leaving_atom": 91}, {"atoms": "Sn6–O9", "group": "OH", "length_ang": 1.998, "bond_order": 0.66, "charge": -0.94, "hydrogen_bonds_accepted": 0, "angle_from_the_leaving_atom": 109}, {"atoms": "Sn6–F10", "group": "F", "length_ang": 2.963, "bond_order": 0.06, "charge": -0.69, "hydrogen_bonds_accepted": 3, "angle_from_the_leaving_atom": 78}, {"atoms": "Sn6–O13", "group": "OH₂", "length_ang": 2.245, "bond_order": 0.31, "charge": -0.73, "hydrogen_bonds_accepted": 0, "angle_from_the_leaving_atom": 81}]}, {"point": "intermediate 1", "what": "an intermediate with the bond whole, and a new group other than water on the metal", "molecules": "SiSnH₈O₈F⁻ + 2 H₂O", "free_energy_at_25_C_kJ_per_mol": {"ωB97M-V": -67.8, "PBE0-D3(BJ)": -57.6, "r²SCAN-D4": -78.6, "LC-ωPBE-D3(BJ)": -58.0, "ωB97M-V in C-PCM": -86.6}, "energy_without_thermal_terms_by_ωB97M-V_kJ_per_mol": -157.3, "centre": "Sn6", "centre's_charge": 1.98, "centre's_neighbours": [{"atoms": "Sn6–O5", "group": "O(Si), which leaves", "length_ang": 2.044, "bond_order": 0.51, "charge": -1.06, "hydrogen_bonds_accepted": 0}, {"atoms": "Sn6–O7", "group": "OH", "length_ang": 2.043, "bond_order": 0.58, "charge": -0.98, "hydrogen_bonds_accepted": 0, "angle_from_the_leaving_atom": 171}, {"atoms": "Sn6–O8", "group": "OH", "length_ang": 2.071, "bond_order": 0.52, "charge": -0.92, "hydrogen_bonds_accepted": 1, "angle_from_the_leaving_atom": 91}, {"atoms": "Sn6–O9", "group": "OH", "length_ang": 2.049, "bond_order": 0.54, "charge": -0.91, "hydrogen_bonds_accepted": 1, "angle_from_the_leaving_atom": 86}, {"atoms": "Sn6–F10", "group": "F", "length_ang": 2.028, "bond_order": 0.44, "charge": -0.7, "hydrogen_bonds_accepted": 0, "angle_from_the_leaving_atom": 93}, {"atoms": "Sn6–O13", "group": "OH₂", "length_ang": 2.255, "bond_order": 0.29, "charge": -0.73, "hydrogen_bonds_accepted": 0, "angle_from_the_leaving_atom": 86}]}, {"point": "saddle 2", "what": "Between the two ends of its descents, H19 moves from O9 to O11 and H25 moves from O11 to O5.", "unstable_mode_per_cm": "648i", "that_mode_mostly_changes": ["O11–H25", "O5–H25"], "free_energy_at_25_C_kJ_per_mol": {"ωB97M-V": -38.5, "PBE0-D3(BJ)": -33.5, "r²SCAN-D4": -59.9, "LC-ωPBE-D3(BJ)": -30.5, "ωB97M-V in C-PCM": -57.5}, "energy_without_thermal_terms_by_ωB97M-V_kJ_per_mol": -119.1, "centre": "Sn6", "centre's_charge": 1.96, "centre's_neighbours": [{"atoms": "Sn6–O5", "group": "O(Si), which leaves", "length_ang": 2.199, "bond_order": 0.34, "charge": -0.95, "hydrogen_bonds_accepted": 1}, {"atoms": "Sn6–O7", "group": "OH", "length_ang": 2.04, "bond_order": 0.59, "charge": -0.97, "hydrogen_bonds_accepted": 0, "angle_from_the_leaving_atom": 174}, {"atoms": "Sn6–O8", "group": "OH", "length_ang": 2.051, "bond_order": 0.55, "charge": -0.91, "hydrogen_bonds_accepted": 1, "angle_from_the_leaving_atom": 85}, {"atoms": "Sn6–O9", "group": "OH", "length_ang": 2.077, "bond_order": 0.51, "charge": -0.93, "hydrogen_bonds_accepted": 1, "angle_from_the_leaving_atom": 87}, {"atoms": "Sn6–F10", "group": "F", "length_ang": 2.075, "bond_order": 0.39, "charge": -0.67, "hydrogen_bonds_accepted": 1, "angle_from_the_leaving_atom": 83}, {"atoms": "Sn6–O12", "group": "OH", "length_ang": 2.07, "bond_order": 0.53, "charge": -0.92, "hydrogen_bonds_accepted": 1, "angle_from_the_leaving_atom": 86}], "other_changing_bonds": [{"atoms": "O5–H25", "length_ang": 1.209, "bond_order": 0.41}, {"atoms": "O9–H19", "length_ang": 1.649, "bond_order": 0.14}, {"atoms": "O11–H25", "length_ang": 1.209, "bond_order": 0.42}]}, {"point": "intermediate 2", "what": "an intermediate with the bond whole, and a new group other than water on the metal", "molecules": "SiSnH₈O₈F⁻ + 2 H₂O", "free_energy_at_25_C_kJ_per_mol": {"ωB97M-V": -49.7, "PBE0-D3(BJ)": -43.1, "r²SCAN-D4": -64.7, "LC-ωPBE-D3(BJ)": -42.2, "ωB97M-V in C-PCM": -72.7}, "energy_without_thermal_terms_by_ωB97M-V_kJ_per_mol": -135.0, "centre": "Sn6", "centre's_charge": 1.97, "centre's_neighbours": [{"atoms": "Sn6–O5", "group": "OH(Si), which leaves", "length_ang": 2.325, "bond_order": 0.24, "charge": -0.88, "hydrogen_bonds_accepted": 0}, {"atoms": "Sn6–O7", "group": "OH", "length_ang": 2.033, "bond_order": 0.59, "charge": -0.97, "hydrogen_bonds_accepted": 0, "angle_from_the_leaving_atom": 86}, {"atoms": "Sn6–O8", "group": "OH", "length_ang": 2.05, "bond_order": 0.54, "charge": -0.91, "hydrogen_bonds_accepted": 1, "angle_from_the_leaving_atom": 87}, {"atoms": "Sn6–O9", "group": "OH", "length_ang": 2.062, "bond_order": 0.53, "charge": -0.91, "hydrogen_bonds_accepted": 1, "angle_from_the_leaving_atom": 85}, {"atoms": "Sn6–F10", "group": "F", "length_ang": 2.028, "bond_order": 0.45, "charge": -0.7, "hydrogen_bonds_accepted": 0, "angle_from_the_leaving_atom": 179}, {"atoms": "Sn6–O13", "group": "OH", "length_ang": 2.058, "bond_order": 0.54, "charge": -0.92, "hydrogen_bonds_accepted": 1, "angle_from_the_leaving_atom": 86}]}, {"point": "saddle 3", "what": "Between the two ends of its descents, Sn6–O5 breaks.", "unstable_mode_per_cm": "48i", "that_mode_mostly_changes": ["O5–Sn6"], "free_energy_at_25_C_kJ_per_mol": {"ωB97M-V": -32.1, "PBE0-D3(BJ)": -28.4, "r²SCAN-D4": -45.6, "LC-ωPBE-D3(BJ)": -23.8, "ωB97M-V in C-PCM": -55.7}, "energy_without_thermal_terms_by_ωB97M-V_kJ_per_mol": -121.7, "centre": "Sn6", "centre's_charge": 2.0, "centre's_neighbours": [{"atoms": "Sn6–O5", "group": "OH(Si), which leaves", "length_ang": 3.331, "bond_order": 0.04, "charge": -0.93, "hydrogen_bonds_accepted": 0}, {"atoms": "Sn6–O7", "group": "OH", "length_ang": 2.007, "bond_order": 0.64, "charge": -0.95, "hydrogen_bonds_accepted": 0, "angle_from_the_leaving_atom": 176}, {"atoms": "Sn6–O8", "group": "OH", "length_ang": 2.03, "bond_order": 0.58, "charge": -0.89, "hydrogen_bonds_accepted": 1, "angle_from_the_leaving_atom": 71}, {"atoms": "Sn6–O9", "group": "OH", "length_ang": 2.02, "bond_order": 0.6, "charge": -0.9, "hydrogen_bonds_accepted": 1, "angle_from_the_leaving_atom": 73}, {"atoms": "Sn6–F10", "group": "F", "length_ang": 2.039, "bond_order": 0.44, "charge": -0.69, "hydrogen_bonds_accepted": 0, "angle_from_the_leaving_atom": 88}, {"atoms": "Sn6–O13", "group": "OH", "length_ang": 2.037, "bond_order": 0.56, "charge": -0.9, "hydrogen_bonds_accepted": 1, "angle_from_the_leaving_atom": 80}]}, {"point": "the products' complex", "molecules": "SnH₆O₅F⁻ + SiH₄O₄ + H₂O", "free_energy_at_25_C_kJ_per_mol": {"ωB97M-V": -57.0, "PBE0-D3(BJ)": -48.9, "r²SCAN-D4": -70.4, "LC-ωPBE-D3(BJ)": -47.6, "ωB97M-V in C-PCM": -77.2}, "energy_without_thermal_terms_by_ωB97M-V_kJ_per_mol": -144.8, "centre": "Sn6", "centre's_charge": 1.98, "centre's_neighbours": [{"atoms": "Sn6–O5", "group": "OH(Si), which leaves", "length_ang": 4.088, "bond_order": 0, "charge": -0.96, "hydrogen_bonds_accepted": 0}, {"atoms": "Sn6–O7", "group": "OH₂", "length_ang": 2.291, "bond_order": 0.28, "charge": -0.73, "hydrogen_bonds_accepted": 0}, {"atoms": "Sn6–O8", "group": "OH", "length_ang": 2.056, "bond_order": 0.54, "charge": -0.91, "hydrogen_bonds_accepted": 1}, {"atoms": "Sn6–O9", "group": "OH", "length_ang": 2.078, "bond_order": 0.49, "charge": -0.87, "hydrogen_bonds_accepted": 2}, {"atoms": "Sn6–F10", "group": "F", "length_ang": 2.033, "bond_order": 0.44, "charge": -0.69, "hydrogen_bonds_accepted": 0}, {"atoms": "Sn6–O11", "group": "OH", "length_ang": 2.033, "bond_order": 0.6, "charge": -0.97, "hydrogen_bonds_accepted": 0}, {"atoms": "Sn6–O13", "group": "OH", "length_ang": 2.043, "bond_order": 0.55, "charge": -0.91, "hydrogen_bonds_accepted": 1}]}], "barrier": {"at_25_C_kJ_per_mol": {"ωB97M-V": 42.9, "PBE0-D3(BJ)": 39.0, "r²SCAN-D4": 43.5, "LC-ωPBE-D3(BJ)": 43.1, "ωB97M-V in C-PCM": 41.4}, "range_over_the_methods_kJ_per_mol": 4.5, "that_range_as_percent_of_ωB97M-V's_barrier": 10, "by_ωB97M-V_it_runs": "from the reactants' complex to saddle 1", "its_parts_by_ωB97M-V_kJ_per_mol": {"energy_in_a_vacuum": 31.0, "the_continuum": 8.6, "zero_point_energy": 1.9, "thermal_enthalpy": -1.9, "minus_T_times_entropy": 3.4}, "the_same_rise_by_the_structures'_B3LYP-D4_kJ_per_mol": 36.4}, "rates": [{"celsius": 25, "barrier_by_ωB97M-V_kJ_per_mol": 42.9, "log10_of_the_rate_per_second_with_1_mol_per_L_of_etchant": {"ωB97M-V": 5.3, "PBE0-D3(BJ)": 6.0, "r²SCAN-D4": 5.2, "LC-ωPBE-D3(BJ)": 5.2, "ωB97M-V in C-PCM": 5.5}}, {"celsius": 80, "barrier_by_ωB97M-V_kJ_per_mol": 43.6, "log10_of_the_rate_per_second_with_1_mol_per_L_of_etchant": {"ωB97M-V": 6.4, "PBE0-D3(BJ)": 7.0, "r²SCAN-D4": 6.3, "LC-ωPBE-D3(BJ)": 6.4, "ωB97M-V in C-PCM": 6.6}}], "net_reaction": {"about": "That bond's reaction with the neutral reagent, between separate molecules in the continuum with no explicit water, each at 1 mol/L but for water, which is pure. Against eight measured equilibria, ωB97M-V's net reactions are 28 kJ/mol (109%) too favourable for the four in which HF replaces a borate's OH, and 6 (47%) off on average for the rest. Against the NBS tables (Wagman et al., J. Phys. Chem. Ref. Data 11, Suppl. 2, 1982), ωB97M-V in SMD hydrates a lone HF 14 kJ/mol (43%) too weakly, and a water 4 kJ/mol (16%) too strongly, which by itself makes the side with HF too high.", "smiles": "F + O[Si](O)(O)[O][Sn]([OH])([OH])[OH] >> O[Si](O)(O)O + [OH][Sn]([OH])([OH])[F]", "free_energy_at_25_C_kJ_per_mol": {"ωB97M-V": -30.5, "PBE0-D3(BJ)": -28.9, "r²SCAN-D4": -33.4, "LC-ωPBE-D3(BJ)": -30.2, "CCSD(T)": -26.1, "ωB97M-V in C-PCM": -25.8}, "energy_without_thermal_terms_by_ωB97M-V_kJ_per_mol": -14.9}, "other_saddles_or_held_points": {"about": "These are the structures' own B3LYP-D4 energies, with no thermal terms, above the reactants' complex. None is on the paths above.", "list": [{"between": ["the reactants' complex", "intermediate 2"], "is_a_saddle": true, "energy_kJ_per_mol": 46.6, "changing_bonds_ang": ["Sn–F 2.95", "F–H 1.01", "O–H 1.42"]}]}, "starts_in_the_search": 11602, "series": ["M(OH)₃–OSi(OH)₃, in which what changes is the element M", "Sn(OH)₃–OSi(OH)₃ with each etchant"], "structures_ang": {"the separate cluster": ["O 0.504 0.751 -1.901", "Si 0.842 1.477 -0.471", "O 2.439 1.799 -0.317", "O 0.208 2.984 -0.417", "O 0.300 0.541 0.753", "Sn -0.671 -1.180 0.846", "O -0.505 -1.707 -1.067", "O -2.489 -0.993 1.578", "O 0.161 -2.402 2.144", "H 0.115 -0.151 -1.858", "H 3.061 1.056 -0.338", "H -0.752 3.082 -0.500", "H -1.252 -2.238 -1.394", "H -3.032 -0.382 1.050", "H 1.071 -2.635 1.892"], "the reactants' complex": ["O 1.486 -0.708 -2.506", "Si 0.761 0.696 -2.040", "O 1.606 1.966 -2.669", "O -0.713 0.878 -2.728", "O 0.674 0.744 -0.425", "Sn 0.774 -0.652 1.048", "O 2.371 0.180 1.984", "O 0.363 -1.944 2.559", "O -1.099 -1.505 0.223", "F -2.551 -0.065 -1.163", "O -2.486 1.798 0.633", "O 1.819 -1.949 -0.161", "O -0.578 0.783 2.086", "H 1.672 -1.308 -1.731", "H 2.565 1.965 -2.533", "H -1.471 0.519 -2.187", "H 2.699 0.938 1.477", "H 1.104 -1.968 3.184", "H -1.726 -0.910 -0.342", "H -2.194 2.620 0.211", "H -2.568 1.133 -0.107", "H -1.647 -1.950 0.889", "H 1.464 -2.850 -0.094", "H -1.004 0.395 2.869", "H -1.320 1.194 1.523"], "saddle 1": ["O 0.078 2.381 -2.029", "Si 0.320 0.781 -1.775", "O -1.029 -0.064 -2.132", "O 1.482 0.308 -2.846", "O 0.811 0.493 -0.253", "Sn 0.064 -0.180 1.461", "O -1.016 -1.728 2.115", "O -1.462 1.173 1.370", "O 1.123 0.567 2.982", "F -1.186 -2.002 -0.513", "O 1.157 -3.009 -0.816", "O -1.459 3.429 -0.059", "O 1.801 -1.589 1.267", "H -0.491 2.836 -1.352", "H -1.174 -0.869 -1.544", "H 2.344 0.746 -2.796", "H -1.321 -2.133 1.273", "H -2.130 1.020 2.057", "H 0.657 1.323 3.375", "H 0.215 -2.667 -0.792", "H 1.543 -2.650 -1.630", "H -1.517 2.619 0.520", "H -2.365 3.587 -0.364", "H 1.661 -2.183 0.454", "H 1.892 -2.188 2.027"], "intermediate 1": ["O 1.804 -1.118 3.067", "Si 1.558 -0.353 1.624", "O 1.690 1.256 1.942", "O 2.777 -0.876 0.655", "O 0.129 -0.687 0.957", "Sn -0.489 -1.316 -0.888", "O -1.179 -1.628 -2.785", "O 1.414 -1.992 -1.347", "O -2.286 -0.447 -0.422", "F -1.040 -3.139 -0.189", "O -2.391 1.916 0.781", "O 0.102 2.579 0.140", "O 0.333 0.645 -1.639", "H 1.305 -0.796 3.831", "H 1.181 1.840 1.331", "H 2.422 -1.348 -0.152", "H -0.504 -2.089 -3.308", "H 1.440 -2.960 -1.299", "H -2.912 -0.532 -1.157", "H -2.381 1.013 0.346", "H -2.505 1.741 1.728", "H 0.182 3.507 -0.128", "H 0.240 1.436 -1.026", "H -0.046 0.905 -2.494", "H -0.845 2.442 0.433"], "saddle 2": ["O 1.386 1.672 2.843", "Si 0.810 0.292 2.186", "O 2.074 -0.750 2.253", "O -0.497 -0.225 3.026", "O 0.361 0.459 0.616", "Sn -0.512 -1.158 -0.591", "O -1.128 -2.737 -1.725", "O 0.877 -0.598 -1.993", "O -1.838 0.268 -1.314", "F 0.949 -2.292 0.351", "O -0.467 2.355 -0.600", "O -1.738 -1.520 1.038", "O 1.271 1.975 -2.567", "H 0.756 2.347 3.138", "H 1.937 -1.487 1.616", "H -1.101 -0.751 2.427", "H -1.842 -3.222 -1.284", "H 0.792 -1.148 -2.787", "H -1.180 1.741 -0.972", "H -2.706 0.161 -0.897", "H 0.199 2.412 -1.348", "H -1.786 -2.472 1.222", "H 1.178 0.994 -2.393", "H 2.191 2.189 -2.348", "H 0.014 1.496 0.101"], "intermediate 2": ["O 2.999 1.764 0.071", "Si 2.085 0.414 0.229", "O 2.266 0.018 1.793", "O 2.527 -0.740 -0.823", "O 0.484 0.721 -0.107", "Sn -1.122 -0.594 -1.154", "O -1.346 0.971 -2.432", "O -0.697 -2.028 0.249", "O 0.450 -1.309 -2.281", "F -2.503 -1.755 -2.079", "O 0.215 -1.434 2.668", "O -1.100 2.220 1.300", "O -2.465 0.249 0.158", "H 3.183 2.085 -0.825", "H 1.534 -0.534 2.194", "H 1.802 -1.028 -1.466", "H -2.165 1.450 -2.233", "H -0.151 -2.734 -0.129", "H 0.488 -0.865 -3.142", "H -0.442 -0.869 3.102", "H -0.181 -1.662 1.777", "H -1.323 3.075 0.902", "H -0.003 1.409 0.454", "H -2.751 -0.401 0.818", "H -1.783 1.576 0.957"], "saddle 3": ["O 1.996 -0.341 3.411", "Si 1.484 -0.021 1.879", "O 1.646 1.600 1.786", "O 2.427 -0.860 0.845", "O -0.061 -0.482 1.595", "Sn -0.726 -1.125 -1.605", "O -1.022 -1.430 -3.567", "O 1.057 -1.965 -1.120", "O -2.342 -0.166 -0.864", "F -1.591 -2.866 -0.989", "O -1.972 1.398 1.299", "O 0.072 2.720 -0.085", "O 0.181 0.690 -1.787", "H 2.224 -1.258 3.623", "H 1.124 2.081 1.093", "H 1.947 -1.284 0.075", "H -1.467 -2.277 -3.727", "H 0.933 -2.904 -0.909", "H -2.214 0.868 0.496", "H -3.037 -0.815 -0.666", "H -1.380 2.087 0.932", "H 0.283 3.552 -0.533", "H 0.091 2.004 -0.784", "H 1.118 0.582 -2.015", "H -0.773 0.212 1.614"], "the products' complex": ["O 1.961 1.623 3.732", "Si 1.418 0.918 2.355", "O 1.555 2.081 1.213", "O 2.354 -0.379 2.011", "O -0.145 0.471 2.562", "Sn 0.061 -0.849 -1.300", "O -1.564 0.108 -2.602", "O 1.649 -1.591 -0.224", "O -1.190 -0.511 0.324", "F 1.051 -0.968 -3.072", "O -0.864 -2.627 -1.645", "O -2.979 1.253 -0.649", "O 0.684 1.083 -1.075", "H 1.944 1.109 4.551", "H 1.253 1.776 0.308", "H 2.108 -0.885 1.178", "H -2.192 0.622 -2.017", "H 1.555 -2.548 -0.098", "H -2.106 -0.557 -3.059", "H -1.675 -1.321 0.547", "H -0.451 -3.079 -2.397", "H -2.710 2.165 -0.457", "H -2.371 0.680 -0.111", "H 1.236 1.350 -1.826", "H -0.581 0.077 1.752"]}, "run_times": ["search by a learned potential (OrbMol-v2) plus a model of solvation (25 atoms): 730 s on 32 vCPUs (AMD EPYC).", "convergence of saddles, with the descents to their ends, by B3LYP-D4 in C-PCM water, in PySCF, 8 runs (25 atoms): 515 to 1,008 s each on 8 vCPUs (AMD EPYC, Intel Xeon).", "relaxation of the lowest candidates by B3LYP-D4 in C-PCM water, in PySCF, 7 runs (15 to 25 atoms): 231 to 461 s each on 8 vCPUs (AMD EPYC, Intel Xeon).", "search by a learned potential (OrbMol-v2) plus a model of solvation, 5 runs (10 to 25 atoms): 97 to 2,119 s each on 16 vCPUs (AMD EPYC, Intel Xeon).", "vibrations by B3LYP-D4 in C-PCM water, in PySCF, 9 runs (15 to 25 atoms): 227 to 1,196 s each on 16 vCPUs (AMD EPYC, Intel Xeon).", "def2-TZVPD single points in PySCF, in four functionals in SMD water, and in ωB97M-V also in C-PCM and a vacuum, 14 runs (25 atoms): 488 to 866 s each on 8 vCPUs (AMD EPYC, Intel Xeon).", "relaxation of the lowest candidates by B3LYP-D4 in C-PCM water, in PySCF, 4 runs (2 to 10 atoms): 12 to 149 s each on 4 vCPUs (AMD EPYC, Intel Xeon).", "vibrations by B3LYP-D4 in C-PCM water, in PySCF, 4 runs (2 to 10 atoms): 7 to 119 s each on 4 vCPUs (AMD EPYC, Intel Xeon).", "search by a learned potential (OrbMol-v2) plus a model of solvation, 3 runs (2 to 9 atoms): 11 to 213 s each on 4 vCPUs (AMD EPYC).", "def2-TZVPD single points in PySCF, in four functionals in SMD water, and in ωB97M-V also in C-PCM and a vacuum, 5 runs (2 to 15 atoms): 11 to 347 s each on 4 vCPUs (AMD EPYC, Intel Xeon)."]}